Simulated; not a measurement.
{"formula": "Sc5RuGa2", "space_group": "Pbam", "property": "plasma frequency and Fermi velocity", "method": {"name": "r²SCAN", "program": "The DFT code and BoltzTraP2 26.3.1", "known_error": "In our tests on 28 metals, its plasma frequencies missed the measured ones by 13% in the median and were mostly too high, most of all in the magnets Fe and FeSn, at 1.7 and 2.6 times the measured."}, "notes": ["BoltzTraP2 interpolated the bands from 308 irreducible k-points. The sums over the Fermi surface are at 300 K, without spin–orbit coupling. The plasma frequency is Drude's, unscreened. All electrons are taken to have one mean free path λ, which isn't calculated. Correlations that make electrons heavier are left out."], "values": {"plasma_frequency_eV": 2.34, "rms_fermi_velocity_1e5_m_per_s": 2.52, "resistivity_times_mean_free_path_1e-16_ohm_m2": 24.4, "lowest_plasma_frequency_eV": 2.18, "highest_plasma_frequency_eV": 2.54, "resistivity_times_mean_free_path_along_best_axis_1e-16_ohm_m2": 21.4, "resistivity_times_mean_free_path_along_worst_axis_1e-16_ohm_m2": 28.4}, "structure": {"cell": {"a": 6.118, "b": 11.412, "c": 4.515}, "sites": [["Sc", "2a", 0, 0, 0], ["Sc", "4g", 0.1252, 0.2811, 0], ["Sc", "4h", 0.1722, 0.5968, 0.5], ["Ru", "2c", 0, 0.5, 0], ["Ga", "4h", 0.1249, 0.8488, 0.5]], "relaxed_in": "r²SCAN", "starting_structure": "a calculated one from the Alexandria database"}, "ground_state": {"method": "r²SCAN", "program": "dft", "energy_above_hull_meV_per_atom": 37, "magnetic_order": "none"}, "notes_on_the_results": {"notes": ["The plasma frequency is 2.54 eV along c, 2.30 along a and 2.18 along b, with a root mean square of 2.34. On their own k-mesh, these sums have 0.65 states per eV and atom at the Fermi level.", "The resistivity times λ is 21.4 × 10⁻¹⁶ Ω m² along c, 24.4 along a and 28.4 along b, with a harmonic mean of 24.4."]}, "run_times": {"this_property": ["r²SCAN single point with band energies, 5 runs (16 atoms, 140 k-points): from 15 s (bands at 54 k-points) to 33 s (bands at 320 k-points) on 16 vCPUs (AMD EPYC), summing to 2.1 min.", "BoltzTraP2, band interpolation and Boltzmann transport, 3 runs (16 atoms): from 3 s (7 bands, 54 irreducible k-points) to 3 s (7 bands, 308 irreducible k-points) on 4 vCPUs (AMD EPYC), summing to 9 s.", "Together these used 34 vCPU-minutes."]}}